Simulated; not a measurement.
{"formula": "Ba2Au3Sn", "space_group": "Pmm2", "property": "orbital make-up of the electronic states", "method": {"name": "r²SCAN, with Löwdin's projections of the states", "program": "our DFT code", "known_error": "In our tests on 61 crystals, our DFT code and VASP agreed within 0.05 eV on a centre and 1 point on a share nine times in ten, but another choice of orbitals often changes a share by 10 to 60% of itself, and typically moves a centre by 0.1 eV, or by 0.3 for an early metal's d and 0.7 for a metal's p."}, "notes": ["Our DFT code projects the states on free atoms' orbitals, made orthogonal by Löwdin's method, and our own script averages over energy, so counts and shares are approximate.", "A shell's centre is the mean energy of the middle 80% of its filled states, over all its element's atoms, and its marks are the means around their 10% and 90% points. Its count includes its share of the bonds, so a formally empty shell has one too.", "Energies are from the Fermi level, and states are counted down to −12 eV, or −17 for Ba 5p, Sn 5s and Sn 5p. A shell may have gaps between its marks, so its centre is a mean and needn't be a level. Weight in a distant band can pull a mark far out, and the centre too.", "Densities of states are of both spins, and are converged to about 5%, except beside narrow peaks and in dips. Those at the Fermi level are averaged over about 0.1 eV, so beside a steep edge they take in its tail.", "The rest of the states lies in shells that aren't named, such as most elements' outer s, or in no orbital, as between the atoms. Most metals' empty p shells aren't projected on, so their neighbours' counts and shares take in part of that weight.", "The empty d shell of Ba is projected on for the shares, and not for the counts.", "The d shell of Ba is wide enough to take in part of the neighbours' states, so its weight at the Fermi level can be too high.", "These states are calculated without spin–orbit coupling, which would split Au 5d, Ba 5p and Sn 5p."], "values": {"filled_shells": {"Ba 5p": {"electrons_per_atom": 6.0, "centre_eV": -13.84, "lower_mark_eV": -14.0, "upper_mark_eV": -13.5}, "Au 5d": {"electrons_per_atom": 9.8, "centre_eV": -4.41, "lower_mark_eV": -5.3, "upper_mark_eV": -3.4}, "Sn 5s": {"electrons_per_atom": 1.7, "centre_eV": -7.21, "lower_mark_eV": -8.4, "upper_mark_eV": -2.5}, "Sn 5p": {"electrons_per_atom": 3.4, "centre_eV": -2.12, "lower_mark_eV": -5.6, "upper_mark_eV": -0.3}}, "states_at_the_fermi_level_per_eV_per_atom": 0.37, "mean_states_per_eV_per_atom_in_ranges_from_the_fermi_level": {"−1.5 to 0 eV": 0.39, "−0.3 to 0 eV": 0.44, "0 to 0.3 eV": 0.43, "0 to 1.5 eV": 0.56}, "shares_at_the_fermi_level_percent": {"Ba 5d": 33, "Sn 5p": 29, "Au 5d": 6, "Sn 5s": 2, "the rest": 30}, "states_at_the_fermi_level_per_eV_per_atom_of_its_element": {"Ba 5d": 0.37, "Au 5d": 0.046, "Sn 5s": 0.048, "Sn 5p": 0.64}}, "structure": {"cell": {"a": 4.268, "b": 4.916, "c": 8.425}, "sites": [["Ba", "1a", 0, 0, 0], ["Ba", "1b", 0, 0.5, 0.465], ["Au", "1c", 0.5, 0, 0.3208], ["Au", "1c", 0.5, 0, 0.6615], ["Au", "1d", 0.5, 0.5, 0.1394], ["Sn", "1d", 0.5, 0.5, 0.8034]], "relaxed_in": "r²SCAN", "starting_structure": "a calculated one from the Alexandria database"}, "ground_state": {"method": "r²SCAN", "program": "our DFT code", "energy_above_hull_meV_per_atom": 42, "magnetic_order": "none"}, "notes_on_the_results": {"notes": ["Within 1.5 eV of the Fermi level the density of states, per eV and atom and averaged over about 0.1 eV, is highest (0.72) at +0.95 eV. Within 1.5 eV of the Fermi level it is lowest (0.23) at the lower end of that range."]}, "run_times": {"this_property": ["Our DFT code, r²SCAN single point with density of states, 2 runs (6 atoms, 280 k-points, 1,680-point k-mesh for the density of states): 33 to 37 s each on 16 vCPUs (AMD EPYC).", "Of these, the runs added for the analysis of the shells (methods run: r²SCAN) used 8.8 vCPU-minutes.", "Of these, the runs added for the analysis of the Fermi level (methods run: r²SCAN) used 9.9 vCPU-minutes.", "A calculation may also rest on runs that weren't added for it."]}}